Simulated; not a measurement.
{"material": "amorphous Si₇₆N₂₄ at 2.488 g/cm³", "family": "covalent amorphous films", "design": {"base": "Si", "second": "N", "second_percent": 24, "third": null, "third_percent": 0, "fourth": null, "fourth_percent": 0, "packing": 98}, "nominal_atomic_percent": {"N": 24.0, "Si": 76.0}, "method": "One cell of this glass, which learned potentials quenched from the melt and DFT then relaxed. One cell's values scatter about the glass's. Springs hindered gas molecules from forming while it was hot, and where there is Si they also hinder any O from bonding to C or H. The density is an input. So fast a quench leaves far more dangling bonds than a real film has, and the composition may really crystallise or unmix. VASP then calculated the cells in r²SCAN+rVV10 at one k-point, without spin. A learned potential proposes how the ions follow a strain or a field, and directions in which it slides are pinned. That can leave one cell's modulus a fifth too high. The moduli are Voigt's averages, an upper bound. Neighbours are counted within 0.4 Å of the sum of their covalent radii but not across four-membered rings, and their means are over the atoms other than hydrogen. The mean bond length averages each kind of bond's median, and leaves out bonds to hydrogen. The formation energy is from the elements' crystals and molecules, with no correction. The electrons' responses are plain r²SCAN's. The spectrum is of independent electrons on a finer mesh, with the empty bands raised by HSE06's shift. The index is at 633 nm, from ε∞ in a finite field, with that spectrum's dispersion.", "check_against_measurements": {"summary": "Against measurements on deposited films, at their measured densities, this method's mean error, and its root-mean-square error in a change, were: Young's modulus 15% high and 31% (9 cases, and 4 with no value); index 31% high and 76% (10 cases, and 7 with no value); dielectric constant κ 4% low and 23% (13 cases, and 1 with no value). Over amorphous materials of all sorts, they were 1% high and 2% for 50 bond lengths, and 1% high and 13% for 53 coordination numbers. The index did no better than predicting no change. No formation energy or thermal conductivity was compared.", "properties": {"Young's modulus": {"bar": "missed, with an error in a change of 31%, against a bar of 22% and 143% for predicting no change", "least_change_taken_as_resolved": "37%"}, "dielectric constant κ": {"bar": "missed, with an error in a change of 23%, against a bar of 15% and 40% for predicting no change", "least_change_taken_as_resolved": "27%"}, "mean bond length": {"bar": "missed, with an error in a change of 2.7% among films, against a bar of 2% and 22% for predicting no change", "least_change_taken_as_resolved": "4%"}, "mean coordination number": {"bar": "missed, with an error in a change of 13% (15% among films), against a bar of 10% and 69% for predicting no change", "least_change_taken_as_resolved": "17%"}}, "failed": {"refractive index": "an error in a change of 76%, against a bar of 3.5% and 18% for predicting no change"}}, "atoms_in_the_cell": {"N": 24, "Si": 76}, "density_g_per_cm3": 2.488, "youngs_modulus_gpa": 142.231, "mean_coordination": 3.76, "mean_bond_length_angstrom": 2.138, "formation_energy_ev_per_atom": -0.218, "pressure_gpa": -1.667, "static_dielectric_constant": 16.3, "refractive_index": 3.366, "bulk_modulus_gpa": 92.634, "shear_modulus_gpa": 57.162, "electronic_dielectric_constant": 12.93, "hse06_gap_between_levels_at_gamma_ev": 0.809, "failures": [], "structure_from_the_learned_potential": {"cubic_cell_side_angstrom": 11.814, "positions_angstrom": {"N": [[4.587, 4.018, 1.338], [6.878, 4.23, 8.922], [3.051, 6.098, 11.8], [9.357, 5.066, 1.195], [5.278, 6.391, 7.316], [7.745, 6.505, 9.015], [0.509, 7.362, 3.313], [5.204, 5.662, 10.093], [8.845, 3.162, 3.388], [9.551, 4.365, 10.2], [0.672, 5.32, 10.264], [3.019, 8.464, 3.879], [2.088, 3.554, 0.314], [11.755, 3.562, 8.326], [2.815, 6.592, 8.85], [6.739, 2.024, 1.935], [6.882, 4.945, 2.527], [11.555, 2.771, 11.041], [9.219, 2.384, 0.702], [2.952, 6.161, 5.775], [7.053, 3.982, 11.731], [5.216, 6.625, 4.271], [2.865, 5.907, 2.828], [0.458, 5.679, 1.162]], "Si": [[10.581, 2.73, 7.354], [11.547, 10.784, 9.081], [3.577, 6.907, 7.247], [5.922, 10.852, 7.98], [6.169, 5.914, 8.694], [8.521, 8.039, 9.281], [6.465, 11.311, 5.745], [8.252, 2.961, 5.052], [0.261, 8.755, 10.295], [8.356, 0.841, 6.184], [9.034, 11.426, 3.371], [11.704, 7.059, 7.124], [10.93, 10.236, 6.857], [8.022, 7.712, 5.608], [4.596, 8.962, 10.361], [0.963, 8.976, 6.221], [7.768, 11.08, 11.413], [2.68, 4.399, 5.782], [1.117, 5.842, 2.764], [8.651, 9.234, 0.703], [1.678, 1.141, 6.489], [0.817, 3.973, 4.351], [11.303, 4.047, 9.919], [10.012, 7.879, 11.115], [1.802, 0.244, 0.208], [6.902, 8.61, 2.285], [3.981, 5.704, 1.488], [1.302, 8.764, 3.911], [10.646, 7.651, 2.859], [6.197, 0.464, 1.27], [3.822, 6.657, 10.334], [8.485, 1.894, 2.241], [2.027, 2.163, 3.177], [7.007, 2.833, 7.79], [3.694, 10.312, 8.603], [5.943, 6.438, 2.649], [0.627, 10.396, 2.273], [3.317, 2.827, 1.296], [6.147, 3.613, 5.694], [11.038, 5.436, 5.606], [8.616, 4.814, 2.783], [8.545, 4.957, 8.888], [3.87, 9.938, 4.432], [5.378, 1.252, 8.049], [9.707, 0.149, 10.244], [1.556, 5.17, 11.765], [10.636, 1.594, 0.111], [4.184, 0.843, 0.143], [1.859, 0.039, 8.584], [1.553, 9.751, 0.22], [0.431, 0.905, 1.977], [4.948, 1.406, 5.671], [1.579, 3.399, 7.567], [6.822, 9.656, 9.789], [8.815, 3.952, 11.793], [5.92, 4.08, 10.442], [1.06, 6.698, 9.173], [10.604, 6.278, 0.977], [6.094, 6.13, 5.726], [10.286, 0.033, 5.259], [6.273, 3.682, 1.488], [9.393, 6.408, 4.274], [3.282, 9.174, 6.69], [4.665, 2.112, 10.065], [3.011, 0.541, 4.652], [3.498, 6.816, 4.217], [5.22, 10.279, 2.384], [11.596, 1.933, 5.452], [9.634, 8.305, 7.251], [1.406, 2.339, 11.106], [8.905, 1.52, 8.39], [2.57, 2.193, 9.202], [9.235, 4.452, 6.649], [7.548, 9.722, 4.308], [10.229, 9.832, 2.243], [3.857, 10.13, 0.422]]}}, "structure_relaxed_by_dft": {"cubic_cell_side_angstrom": 11.814, "positions_angstrom": {"N": [[4.596, 4.031, 1.347], [6.87, 4.234, 8.92], [3.057, 6.091, 11.805], [9.375, 5.042, 1.222], [5.267, 6.433, 7.33], [7.757, 6.499, 9.003], [0.522, 7.358, 3.298], [5.208, 5.685, 10.1], [8.829, 3.148, 3.43], [9.562, 4.35, 10.193], [0.686, 5.302, 10.259], [3.052, 8.504, 3.877], [2.098, 3.55, 0.341], [11.787, 3.566, 8.294], [2.804, 6.599, 8.852], [6.747, 1.997, 1.925], [6.9, 4.945, 2.518], [11.576, 2.738, 11.023], [9.24, 2.382, 0.742], [2.946, 6.204, 5.772], [7.062, 3.966, 11.731], [5.233, 6.605, 4.265], [2.879, 5.942, 2.821], [0.455, 5.682, 1.164]], "Si": [[10.602, 2.721, 7.329], [11.519, 10.785, 9.078], [3.562, 6.95, 7.248], [5.892, 10.838, 8.007], [6.167, 5.931, 8.695], [8.498, 8.042, 9.287], [6.403, 11.252, 5.753], [8.201, 2.975, 5.095], [0.242, 8.73, 10.267], [8.323, 0.802, 6.205], [9.053, 11.397, 3.381], [11.642, 7.06, 7.126], [10.929, 10.255, 6.84], [8.019, 7.748, 5.607], [4.537, 8.997, 10.373], [0.937, 8.959, 6.203], [7.755, 11.066, 11.419], [2.698, 4.426, 5.77], [1.125, 5.811, 2.789], [8.664, 9.223, 0.688], [1.635, 1.175, 6.481], [0.852, 3.961, 4.329], [11.323, 4.025, 9.897], [10.001, 7.838, 11.114], [1.909, 0.169, 0.047], [6.912, 8.599, 2.249], [3.991, 5.724, 1.491], [1.32, 8.758, 3.898], [10.638, 7.634, 2.88], [6.194, 0.438, 1.24], [3.814, 6.671, 10.339], [8.492, 1.887, 2.274], [2.074, 2.183, 3.168], [7.027, 2.828, 7.792], [3.638, 10.347, 8.614], [5.972, 6.442, 2.653], [0.609, 10.372, 2.26], [3.337, 2.83, 1.333], [6.081, 3.584, 5.677], [11.073, 5.399, 5.609], [8.628, 4.817, 2.822], [8.545, 4.939, 8.871], [3.879, 10.012, 4.464], [5.41, 1.24, 8.057], [9.684, 0.145, 10.25], [1.554, 5.167, 11.775], [10.641, 1.584, 0.117], [4.209, 0.916, 0.119], [1.829, 0.085, 8.605], [1.497, 9.683, 0.229], [0.572, 0.856, 1.895], [4.937, 1.396, 5.691], [1.623, 3.421, 7.546], [6.777, 9.638, 9.812], [8.824, 3.946, 11.799], [5.913, 4.096, 10.449], [1.047, 6.676, 9.157], [10.604, 6.269, 0.991], [6.116, 6.147, 5.75], [10.259, 0.038, 5.27], [6.276, 3.675, 1.491], [9.411, 6.409, 4.332], [3.236, 9.202, 6.709], [4.669, 2.142, 10.037], [3.008, 0.567, 4.669], [3.514, 6.839, 4.216], [5.227, 10.268, 2.383], [11.56, 1.912, 5.419], [9.617, 8.351, 7.269], [1.441, 2.364, 11.1], [8.925, 1.545, 8.379], [2.575, 2.251, 9.203], [9.237, 4.453, 6.661], [7.53, 9.726, 4.281], [10.224, 9.813, 2.235], [3.782, 10.139, 0.474]]}}, "run_times": ["melt and quenches on learned NEPs in LAMMPS, and an anneal on PET-MAD-S 1.6, 6 runs (100 atoms): 3,319 to 3,572 s each on 4 vCPUs (AMD EPYC).", "r²SCAN+rVV10 relaxation in VASP, 6 runs (100 atoms): 336 to 783 s each on 16 vCPUs (AMD EPYC).", "r²SCAN response to a field in VASP, 3 runs (100 atoms): 1,902 to 2,656 s each on 16 vCPUs (AMD EPYC).", "r²SCAN+rVV10 force constants in VASP, 3 runs (100 atoms): 447 to 1,219 s each on 16 vCPUs (AMD EPYC, Intel Xeon).", "r²SCAN+rVV10 elastic constants in VASP, 6 runs (100 atoms): 656 to 1,565 s each on 16 vCPUs (AMD EPYC, Intel Xeon).", "HSE06 levels in VASP, 4 runs (100 atoms): 125 to 144 s each on 16 vCPUs (AMD EPYC).", "r²SCAN optical spectrum in VASP, 4 runs (100 atoms): 638 to 807 s each on 16 vCPUs (AMD EPYC, Intel Xeon).", "r²SCAN response to a field in VASP, with no result: 138 s on 16 vCPUs (AMD EPYC)."]}